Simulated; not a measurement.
{"series": "CHC(O)CCO* → CHC(C)O* + CO*, on the clean faces of conductors", "what_changes": "the face", "about": "These values are gathered from the members' own records, and the series may have further members that aren't given here. A pair of members is compared in the methods that have both. The methods disagree on it if two put it in opposite orders, each by more than any stated margin, and it's otherwise too close to tell if one is within that margin. Signs are counted likewise. A percentage is null where the mean size is within the margin. Agreement between methods doesn't show that they're right.", "quantities": [{"quantity": "the reaction's energy, in eV", "methods_and_checks": ["Plane-wave PAW DFT. rev-vdW-DF2 made the structures and vibrations, from starts that learned potentials proposed, and r²SCAN+rVV10, optB88-vdW and RPBE are single points on those structures. optB88-vdW is close kin to rev-vdW-DF2, so their agreement shows little, and RPBE has no dispersion, so it binds large fragments too weakly. A star marks what is adsorbed. Each fragment is alone in its cell on a clean face, where a film that grows is crowded and rough. Energies are electronic, with no zero-point energy unless they say so. Against 9 binding energies of H, O and small molecules on Ru, Rh and Ir, derived from measurements, the mean absolute error was 0.33 eV (29% of the mean size) in rev-vdW-DF2, 0.49 (43%) in r²SCAN+rVV10, 0.33 (29%) in optB88-vdW and 0.29 (25%) in RPBE. In rev-vdW-DF2, all of them were too strong. RPBE's error is mostly that of NH₃ and two alkanes, which it binds too weakly or not at all. In rev-vdW-DF2, 7 differences between them of over 0.2 eV (0.61 on average) were 25% off, and 100% had the right sign. So rev-vdW-DF2 missed our pass mark (0.2 eV and 25%, with differences under 50% off and 85% right in sign). Trends between faces are barely tested. No measured case had a halogen, a precursor or a large ligand, or was on Mo or a compound."], "members": [{"member": "Ir(100)", "rev-vdW-DF2": -0.79, "r²SCAN+rVV10": -0.94, "optB88-vdW": -0.84, "RPBE": -0.95}, {"member": "Ir(211)", "rev-vdW-DF2": -1.73, "r²SCAN+rVV10": -1.87, "optB88-vdW": -1.75, "RPBE": -2.02}], "agreement": {"margin": 0.05, "all methods but RPBE": {"on_each_member's_sign": {"agree": 2, "disagree": 0}, "on_each_pair's_order": {"agree": 1, "disagree": 0}}, "all methods": {"on_each_member's_sign": {"agree": 2, "disagree": 0}, "on_each_pair's_order": {"agree": 1, "disagree": 0}}, "r²SCAN+rVV10 against rev-vdW-DF2": {"on_each_member's_sign": {"agree": 2, "disagree": 0}, "on_each_pair's_order": {"agree": 1, "disagree": 0}, "mean_difference": -0.145, "mean_absolute_difference_as_percent_of_the_mean_size": 11.5, "mean_absolute_difference_in_changes_between_members_as_percent_of_their_mean_size": 1.1}, "optB88-vdW against rev-vdW-DF2": {"on_each_member's_sign": {"agree": 2, "disagree": 0}, "on_each_pair's_order": {"agree": 1, "disagree": 0}, "mean_difference": -0.035, "mean_absolute_difference_as_percent_of_the_mean_size": 2.8, "mean_absolute_difference_in_changes_between_members_as_percent_of_their_mean_size": 3.2}, "RPBE against rev-vdW-DF2": {"on_each_member's_sign": {"agree": 2, "disagree": 0}, "on_each_pair's_order": {"agree": 1, "disagree": 0}, "mean_difference": -0.225, "mean_absolute_difference_as_percent_of_the_mean_size": 17.9, "mean_absolute_difference_in_changes_between_members_as_percent_of_their_mean_size": 13.8}}}, {"quantity": "the barrier, as the rise from the reactants to the highest of them, the top and the products, in eV", "methods_and_checks": ["Plane-wave PAW DFT. rev-vdW-DF2 made the structures and vibrations, from starts that learned potentials proposed, and r²SCAN+rVV10, optB88-vdW and RPBE are single points on those structures. optB88-vdW is close kin to rev-vdW-DF2, so their agreement shows little, and RPBE has no dispersion, so it binds large fragments too weakly. A star marks what is adsorbed. Each fragment is alone in its cell on a clean face, where a film that grows is crowded and rough. Energies are electronic, with no zero-point energy unless they say so. Against 15 barriers of small molecules on Ru, Rh, Ir and NiAl, derived from measurements (three are those of functionals that match molecular beams, one of them RPBE), the mean absolute error was 0.41 eV (46% of the mean size) in rev-vdW-DF2, 0.50 (55%) in r²SCAN+rVV10, 0.35 (39%) in optB88-vdW and 0.16 (18%) in RPBE. On average rev-vdW-DF2 put the 7 from the gas 0.56 eV (77%) too low, the 5 splittings on the surface 0.29 eV (31%) too low and the 3 recombinations 0.28 eV (22%) too high. In rev-vdW-DF2, 29 differences between them of over 0.2 eV (0.87 on average) were 58% off, and 86% had the right sign. So rev-vdW-DF2 missed our pass mark (0.2 eV and 25%, with differences under 50% off and 85% right in sign). RPBE met it. Trends between faces are barely tested. No measured case had a halogen, a precursor or a large ligand, or was on Mo or a silicide."], "members": [{"member": "Ir(100)", "rev-vdW-DF2": 0.41, "r²SCAN+rVV10": 0.37, "optB88-vdW": 0.41, "RPBE": 0.41}, {"member": "Ir(211)", "rev-vdW-DF2": 0.51, "r²SCAN+rVV10": 0.59, "optB88-vdW": 0.46, "RPBE": 0.45}], "agreement": {"margin": 0.05, "all methods but RPBE": {"on_each_member's_sign": {"agree": 2, "disagree": 0}, "on_each_pair's_order": {"agree": 0, "disagree": 0, "too_close_to_tell": 1}}, "all methods": {"on_each_member's_sign": {"agree": 2, "disagree": 0}, "on_each_pair's_order": {"agree": 0, "disagree": 0, "too_close_to_tell": 1}}, "r²SCAN+rVV10 against rev-vdW-DF2": {"on_each_member's_sign": {"agree": 2, "disagree": 0}, "on_each_pair's_order": {"agree": 1, "disagree": 0}, "mean_difference": 0.02, "mean_absolute_difference_as_percent_of_the_mean_size": 13.0, "mean_absolute_difference_in_changes_between_members_as_percent_of_their_mean_size": 120.0}, "optB88-vdW against rev-vdW-DF2": {"on_each_member's_sign": {"agree": 2, "disagree": 0}, "on_each_pair's_order": {"agree": 0, "disagree": 0, "too_close_to_tell": 1}, "mean_difference": -0.025, "mean_absolute_difference_as_percent_of_the_mean_size": 5.4, "mean_absolute_difference_in_changes_between_members_as_percent_of_their_mean_size": 50.0}, "RPBE against rev-vdW-DF2": {"on_each_member's_sign": {"agree": 2, "disagree": 0}, "on_each_pair's_order": {"agree": 0, "disagree": 0, "too_close_to_tell": 1}, "mean_difference": -0.03, "mean_absolute_difference_as_percent_of_the_mean_size": 6.5, "mean_absolute_difference_in_changes_between_members_as_percent_of_their_mean_size": 60.0}}}]}